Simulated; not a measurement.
{"formula": "Sm", "space_group": "P6_3/mmc", "property": "Bader charges", "method": {"name": "r²SCAN, with Bader's analysis of the density", "program": "our DFT code", "known_error": "In our tests on ten compounds of lanthanides with 4f in the core, our DFT code's charge on the lanthanide was 0.03 to 0.08 e higher than VASP's, and no other element's differed by more."}, "notes": ["A Bader charge is not an oxidation state: in a salt it's usually smaller, and in an alloy it also counts how the atoms share the space.", "Our own script averages the atoms' charges, and gives any maximum of the density on a bond between two like atoms of a non-metal or metalloid to those atoms.", "Electrons between the atoms, as in an electride, count as an atom's unless the density has a maximum there.", "The remaining notes are on the crystal's structure and ground state.", "Sm is calculated as trivalent, with its 4f electrons held in the core, so their moment and levels are left out. Its PAW file is pslibrary's, regenerated with an added f projector that was set by agreement with VASP."], "caution": "The crystal's structure or ground state is in some doubt; see the notes after the results.", "values": {"mean_charges_e": {"Sm": 0.0}, "mean_basin_volumes_Å3": {"Sm": 34.8}}, "structure": {"cell": {"a": 3.703, "c": 5.861}, "sites": [["Sm", "2c", "1/3", "2/3", 0.25]], "relaxed_in": "r²SCAN", "starting_structure": "a calculated one from the Materials Project"}, "ground_state": {"method": "r²SCAN", "program": "our DFT code", "energy_above_hull_meV_per_atom": 0, "magnetic_order_without_4f_moments": "antiferromagnetic"}, "notes_on_the_results": {"notes": ["The remaining notes are on the crystal's structure and ground state.", "DFT often gives a metal weak moments, outside its 4f shells, that the real one lacks, so this one's may not be real. In the real crystal, ordered 4f spins can induce such weak moments, and set their order."]}, "run_times": {"this_property": ["Our DFT code, r²SCAN single point with Bader charges, 2 runs (4 atoms, 1,944 k-points, spin-polarised): 18 to 29 s each on 16 vCPUs (Intel Xeon)."]}}